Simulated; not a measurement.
{"formula": "Cs5NiAs2", "space_group": "Cmcm", "property": "magnetic ground state among collinear orders", "method": {"name": "r²SCAN+rVV10", "program": "dft", "known_error": "On metals of V to Ni other than oxides and halides in our tests, it told rightly whether a magnet has a net moment or is an antiferromagnet in 82 of 96, made strong magnets' net moments 14% too large on average, and gave moments to 13 of 22 that have no magnetic order. Its competing phases and elements may have used any of our builds. Put on one zero, their energies agreed within 0.13 meV per atom in nine of ten, but about one magnetic run in fifty ended in another state."}, "notes": ["The moments are spins alone, and a site's is that within a sphere whose radius is about 0.4 of its atom's shortest bond.", "Plain r²SCAN's moments in the antiferromagnetic metals that we tested were about right where the measured ones are large, but 1 to 2 μB too high where those are about 2 μB or less. Plain r²SCAN also gives moments, small or large, to many metals that have no magnetic order."], "caution": "Some of these results are doubtful; see the notes after them.", "structure": {"cell": {"a": 6.166, "b": 10.703, "c": 19.567}, "sites": [["Cs", "4c", 0, 0.1571, 0.25], ["Cs", "8f", 0, 0.1672, 0.0507], ["Cs", "8f", 0, 0.4954, 0.1509], ["Ni", "4c", 0, 0.8239, 0.25], ["As", "8f", 0, 0.1716, 0.633]], "relaxed_in": "r²SCAN+rVV10", "starting_structure": "a calculated one, made by putting other elements into a structure from the Materials Project or the Crystallography Open Database and relaxing it with the learned potential PET-OMat"}, "values": {"magnetic_order": "antiferromagnetic", "kind_of_order_is_decided_in_this_method": false, "net_moment_μB_per_formula_unit": 0.0, "site_moments_μB": {"Ni": [0.8, -0.8], "As": [0.03, -0.03]}, "list_of_orders_from_another_structure_or_filling": [{"order": "spins opposed in 2/3 of the Ni–Ni pairs at 6.18 Å and 2/3 at 10.50 Å", "energy_meV_per_magnetic_atom": -20}, {"order": "spins opposed in 2/3 of the Ni–Ni pairs at 6.18 Å and half at 10.50 Å", "energy_meV_per_magnetic_atom": -19.4}, {"order": "spins opposed in 2/3 of the Ni–Ni pairs at 6.18 Å and 1/3 at 10.50 Å", "energy_meV_per_magnetic_atom": -16.7}, {"order": "parallel spins", "energy_meV_per_magnetic_atom": 0}, {"order": "the ground state's order (spins opposed in none of the Ni–Ni pairs at 6.18 Å and all at 10.50 Å)", "energy_meV_per_magnetic_atom": 31}]}, "ground_state": {"method": "r²SCAN+rVV10", "program": "dft", "energy_above_hull_meV_per_atom": 43}, "notes_on_the_results": {"notes": ["By their coarse meshes of k-points, the list's energies can be several meV off.", "The runs in the list of orders had another structure, spin state or filling of the orbitals than the ground state, so their energies don't measure the coupling of its spins.", "The crystal's relaxation began in space group P6_3/mmc with 16 atoms in the primitive cell, and didn't keep that symmetry.", "The magnetic order is undecided, since the lowest states are too close to rank with confidence. One of them has a net moment of 1.0 μB per formula unit, and the values are for another. Spins are parallel out to 6.17 Å, and opposed in all of the Ni–Ni pairs at 10.38 Å and in all at 10.48 Å. The spins form alternating (001) layers, 9.8 Å apart. With its spins parallel, the net moment is 1.03 μB per formula unit, which counts the spin outside the spheres too.", "This is the lowest state found from seven collinear starts. The list's distances and energies, per Ni, are from rougher runs with fewer k-points, on the structure to which parallel spins first relaxed. With the two compared states relaxed and with the full k-points, this state lies 1.0 meV per Ni below parallel spins. The list leaves out further states, from +19.8 up.", "This order ends lower than in the list, after a relaxation that shifts atoms by up to 0.10 Å.", "Parallel spins gain 43 meV per Ni by a distortion that changes the crystal's symmetry, to which an opposed order led, and the comparison allows for that.", "The ground state's bands, in r²SCAN+rVV10, touch or overlap only slightly, and that functional can close a real gap."]}}